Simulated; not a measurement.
{"material": "amorphous InPO₄ on GaN", "family": "amorphous insulators on GaN and silicon carbide", "design": {"channel": "GaN", "host": "P", "guest": "In", "share": 0.5, "nitrogen": 0}, "what": "one cell of amorphous InPO₄", "formula": "In19O76P19", "method": "Quenched from the melt with the learned potential PET-MAD, which also gave the vibrations, and relaxed with its cell in r²SCAN (our DFT code). The gap with vibrations is from one snapshot, so its difference from the gap at rest is noisy. A gap is at Γ. It passes over one filled level for every 20 anions, and up to as many empty ones that are spread over fewer than ten atoms. The optical permittivity is from r²SCAN in VASP.", "check_against_measurements": {"summary": "Barriers for holes were compared with 18 photoemission values from three groups, mostly of simple oxides on GaN. A change of insulator within one group's values was 0.63 eV off, against 1.03 eV for predicting no change, but among the metal oxides alone it was hardly better than predicting no change. Barriers for electrons failed the same check (1.6 eV off, no better than no change), and oxynitrides, the interface's own dipole and the other properties are unchecked.", "properties": {"barrier for holes": {"bar": "missed, with an error in a change of 0.63 eV, where 0.5 was allowed and predicting no change gives 1.03", "least_change_taken_as_resolved": "0.65 eV"}}, "failed": {"barrier for electrons": "an error in a change of 1.63 eV, against a bar of 0.50 and 1.60 for predicting no change"}}, "known_limit": "Against 12 measured cases on GaN and SiC, ten of this method's conduction edges were within about 0.8 eV, as often high as low. MgO's was about 3 eV too low, and that of an oxide of Al and Ti 1.5 eV too high. So a change in the barrier for electrons between insulators was no better than predicting none.", "caveats": ["By our own rule, a cell is partly crystallised if its cations' strongest Bragg peak is over half a perfect crystal's. Glassy ones have 0.15 to 0.4 of it, and some lie between.", "The hybrid's gaps of these glasses can miss those of real films by about 2 eV either way. Silica's is 9.9 eV against a measured 8.9 (Afanas'ev and Stesmans, 2000), and MgO's barriers on GaN are 2.3 eV for holes and 0.1 for electrons, against a measured 1.2 and 2.8 (Supardan and colleagues, 2019)."], "quench_ps": 13.8, "partly_crystallised": false, "density_g_cm3": 3.66, "optical_permittivity_zz": 2.536, "gap_ev": {"r2scan": 3.084, "hse06": 4.236, "dielectric_dependent_pbe0": 6.505, "dielectric_dependent_pbe0_with_vibrations": 6.492}, "cations": {"In": {"anions_around": 5.211, "median_bond_angstrom": 2.12}, "P": {"anions_around": 4.0, "median_bond_angstrom": 1.535}}, "largest_force_left_ev_angstrom": 0.042, "structure_from_learned_potential": {"lattice_angstrom": [[12.146, 0.0, 0.0], [0.0, 12.146, 0.0], [0.0, 0.0, 12.146]], "sites_fractional": [["P", 0.583, 0.6075, 0.634], ["In", 0.7591, 0.3601, 0.6416], ["In", 0.5822, 0.289, 0.0277], ["In", 0.2199, 0.5546, 0.255], ["P", 0.8828, 0.853, 0.5494], ["O", 0.5327, 0.9826, 0.8299], ["O", 0.8798, 0.9079, 0.4265], ["O", 0.6835, 0.7929, 0.8296], ["P", 0.7765, 0.713, 0.8511], ["O", 0.1796, 0.3706, 0.8146], ["O", 0.3388, 0.4067, 0.5307], ["O", 0.3991, 0.7506, 0.9444], ["In", 0.8235, 0.0564, 0.365], ["O", 0.0918, 0.758, 0.7915], ["O", 0.8678, 0.159, 0.2517], ["O", 0.5844, 0.1365, 0.9588], ["O", 0.356, 0.5977, 0.3473], ["O", 0.1059, 0.4967, 0.1308], ["O", 0.4972, 0.3456, 0.8602], ["In", 0.8577, 0.5929, 0.6253], ["O", 0.2091, 0.6312, 0.912], ["P", 0.9169, 0.7167, 0.0442], ["In", 0.4218, 0.7526, 0.3126], ["In", 0.3847, 0.7036, 0.7841], ["O", 0.1837, 0.7194, 0.2088], ["O", 0.5845, 0.7366, 0.3509], ["O", 0.8685, 0.7304, 0.5177], ["O", 0.4612, 0.3057, 0.3301], ["O", 0.1495, 0.3345, 0.5809], ["In", 0.7998, 0.3001, 0.1923], ["O", 0.9915, 0.6169, 0.3704], ["P", 0.0936, 0.6646, 0.8722], ["P", 0.6393, 0.1216, 0.5411], ["O", 0.8687, 0.6082, 0.079], ["O", 0.6455, 0.5951, 0.208], ["O", 0.6901, 0.5361, 0.6462], ["O", 0.9423, 0.7952, 0.1359], ["P", 0.5095, 0.2215, 0.2484], ["O", 0.8422, 0.7728, 0.9535], ["P", 0.0697, 0.3702, 0.1442], ["O", 0.5295, 0.1838, 0.5133], ["P", 0.1831, 0.8335, 0.2626], ["O", 0.7308, 0.2054, 0.5726], ["P", 0.3789, 0.866, 0.5725], ["P", 0.6772, 0.6696, 0.3022], ["O", 0.3312, 0.413, 0.9744], ["O", 0.7253, 0.3773, 0.055], ["O", 0.1226, 0.3218, 0.2483], ["O", 0.4356, 0.2309, 0.1424], ["P", 0.269, 0.3007, 0.5646], ["P", 0.0795, 0.5897, 0.4551], ["O", 0.515, 0.6024, 0.7411], ["O", 0.8587, 0.7044, 0.7564], ["O", 0.2355, 0.1034, 0.0836], ["O", 0.4297, 0.9637, 0.513], ["O", 0.0789, 0.8548, 0.3288], ["In", 0.3354, 0.5952, 0.5182], ["O", 0.5108, 0.552, 0.5414], ["O", 0.4414, 0.8433, 0.6833], ["O", 0.6761, 0.0623, 0.4352], ["O", 0.7158, 0.589, 0.4016], ["O", 0.3253, 0.2528, 0.6667], ["O", 0.3189, 0.4242, 0.1769], ["O", 0.2793, 0.2174, 0.4711], ["O", 0.0334, 0.5606, 0.5722], ["O", 0.5453, 0.1772, 0.7596], ["O", 0.806, 0.4374, 0.2938], ["O", 0.1322, 0.3167, 0.045], ["In", 0.326, 0.2836, 0.8339], ["P", 0.4566, 0.6914, 0.0395], ["In", 0.2612, 0.2434, 0.1796], ["O", 0.0318, 0.7003, 0.9813], ["O", 0.7729, 0.7449, 0.2767], ["O", 0.6258, 0.2467, 0.2031], ["O", 0.5608, 0.6386, 0.0006], ["O", 0.5065, 0.1067, 0.2967], ["O", 0.2766, 0.0893, 0.2781], ["In", 0.3886, 0.0965, 0.4194], ["P", 0.5754, 0.3022, 0.7699], ["In", 0.9343, 0.7683, 0.3126], ["P", 0.3882, 0.4614, 0.0773], ["O", 0.39, 0.9661, 0.1454], ["O", 0.7935, 0.9015, 0.619], ["O", 0.2862, 0.8534, 0.3319], ["O", 0.1852, 0.9266, 0.1708], ["O", 0.8342, 0.4566, 0.4995], ["O", 0.6195, 0.7238, 0.6064], ["O", 0.1528, 0.4989, 0.4082], ["O", 0.9484, 0.3608, 0.1305], ["O", 0.6182, 0.0362, 0.628], ["O", 0.3892, 0.1323, 0.8825], ["In", 0.1385, 0.7757, 0.6263], ["In", 0.1616, 0.4653, 0.9539], ["In", 0.6266, 0.8822, 0.695], ["P", 0.5104, 0.0978, 0.8634], ["O", 0.5087, 0.4368, 0.0819], ["O", 0.6951, 0.3175, 0.8018], ["O", 0.7445, 0.5992, 0.8898], ["O", 0.1582, 0.6885, 0.4771], ["O", 0.8988, 0.4349, 0.7028], ["O", 0.2698, 0.6511, 0.67], ["O", 0.0407, 0.5541, 0.8354], ["In", 0.503, 0.3633, 0.4907], ["In", 0.7025, 0.5466, 0.0503], ["O", 0.5585, 0.356, 0.6582], ["O", 0.4603, 0.7561, 0.144], ["In", 0.0662, 0.4273, 0.6974], ["O", 0.6581, 0.3886, 0.4293], ["P", 0.7536, 0.4643, 0.4023], ["P", 0.2833, 0.0184, 0.1644], ["O", 0.3693, 0.5892, 0.0742], ["O", 0.396, 0.7637, 0.499], ["O", 0.2587, 0.8907, 0.6005], ["O", 0.9994, 0.8712, 0.5937]]}, "structure_after_r2scan": {"lattice_angstrom": [[12.649, 0.453, 0.057], [0.453, 11.904, -0.136], [0.057, -0.136, 12.03]], "sites_fractional": [["P", 0.5882, 0.6301, 0.6288], ["In", 0.7432, 0.3769, 0.6464], ["In", 0.6204, 0.2728, 0.0203], ["In", 0.235, 0.5585, 0.2488], ["P", 0.8988, 0.8691, 0.558], ["O", 0.5537, 0.9993, 0.7864], ["O", 0.8818, 0.9262, 0.4398], ["O", 0.6899, 0.8016, 0.8197], ["P", 0.7741, 0.7096, 0.8447], ["O", 0.1568, 0.3405, 0.8029], ["O", 0.3545, 0.4236, 0.5401], ["O", 0.3957, 0.722, 0.953], ["In", 0.8382, 0.0655, 0.3557], ["O", 0.083, 0.741, 0.7899], ["O", 0.8798, 0.1436, 0.225], ["O", 0.5721, 0.1285, 0.9492], ["O", 0.3582, 0.6052, 0.3514], ["O", 0.1191, 0.4825, 0.1423], ["O", 0.4276, 0.3832, 0.8083], ["In", 0.864, 0.5965, 0.6044], ["O", 0.1864, 0.5932, 0.9081], ["P", 0.9078, 0.6942, 0.0389], ["In", 0.406, 0.767, 0.3086], ["In", 0.3886, 0.703, 0.7868], ["O", 0.1748, 0.7187, 0.1974], ["O", 0.5679, 0.7751, 0.3205], ["O", 0.8956, 0.7441, 0.5186], ["O", 0.5217, 0.3277, 0.3307], ["O", 0.17, 0.347, 0.5617], ["In", 0.8219, 0.3011, 0.1914], ["O", 0.0154, 0.6171, 0.3596], ["P", 0.0799, 0.6425, 0.8652], ["P", 0.661, 0.1486, 0.5448], ["O", 0.8743, 0.5772, 0.0549], ["O", 0.6771, 0.6529, 0.1776], ["O", 0.6983, 0.561, 0.6367], ["O", 0.9173, 0.7657, 0.1415], ["P", 0.539, 0.2181, 0.2606], ["O", 0.8323, 0.7606, 0.9541], ["P", 0.0643, 0.3692, 0.1637], ["O", 0.5484, 0.2102, 0.529], ["P", 0.164, 0.8277, 0.2684], ["O", 0.7233, 0.205, 0.6382], ["P", 0.3668, 0.8812, 0.593], ["P", 0.6668, 0.7013, 0.294], ["O", 0.2929, 0.3481, 0.9857], ["O", 0.7454, 0.3691, 0.0535], ["O", 0.1356, 0.2916, 0.2362], ["O", 0.445, 0.2105, 0.1825], ["P", 0.2869, 0.3173, 0.5425], ["P", 0.091, 0.5813, 0.4512], ["O", 0.5338, 0.6265, 0.742], ["O", 0.8582, 0.6913, 0.7533], ["O", 0.2839, 0.0856, 0.1185], ["O", 0.4183, 0.9869, 0.5569], ["O", 0.0514, 0.8574, 0.3099], ["In", 0.3367, 0.6153, 0.5188], ["O", 0.5148, 0.5718, 0.5429], ["O", 0.4178, 0.8488, 0.7044], ["O", 0.7274, 0.1645, 0.438], ["O", 0.66, 0.5967, 0.3784], ["O", 0.3323, 0.238, 0.6321], ["O", 0.3275, 0.4104, 0.1803], ["O", 0.3142, 0.2536, 0.4297], ["O", 0.0336, 0.5423, 0.5578], ["O", 0.5369, 0.2059, 0.7577], ["O", 0.7465, 0.4338, 0.279], ["O", 0.0535, 0.3222, 0.0432], ["In", 0.3091, 0.2662, 0.8058], ["P", 0.4401, 0.6361, 0.0364], ["In", 0.2882, 0.2309, 0.2304], ["O", 0.0192, 0.6876, 0.9761], ["O", 0.7621, 0.7646, 0.328], ["O", 0.6415, 0.2197, 0.1885], ["O", 0.5471, 0.5826, 0.0037], ["O", 0.5439, 0.1102, 0.3292], ["O", 0.2987, 0.0661, 0.3194], ["In", 0.423, 0.1061, 0.4447], ["P", 0.5393, 0.3381, 0.7779], ["In", 0.9233, 0.7588, 0.3206], ["P", 0.3702, 0.4113, 0.0593], ["O", 0.3909, 0.9102, 0.2023], ["O", 0.8137, 0.9076, 0.6407], ["O", 0.247, 0.8269, 0.3581], ["O", 0.1898, 0.9325, 0.1937], ["O", 0.8395, 0.5229, 0.4437], ["O", 0.6124, 0.7476, 0.5921], ["O", 0.1719, 0.494, 0.3987], ["O", 0.9571, 0.3883, 0.22], ["O", 0.6434, 0.0262, 0.5622], ["O", 0.392, 0.1215, 0.857], ["In", 0.1436, 0.7853, 0.6365], ["In", 0.1369, 0.4326, 0.9536], ["In", 0.6495, 0.8955, 0.6786], ["P", 0.5128, 0.1067, 0.8421], ["O", 0.483, 0.3719, 0.045], ["O", 0.6273, 0.3556, 0.8597], ["O", 0.7333, 0.5997, 0.8808], ["O", 0.1556, 0.6794, 0.4939], ["O", 0.8927, 0.4247, 0.6655], ["O", 0.2764, 0.6587, 0.676], ["O", 0.0245, 0.5391, 0.8202], ["In", 0.5195, 0.3898, 0.4928], ["In", 0.7085, 0.5425, 0.0414], ["O", 0.5738, 0.3855, 0.6672], ["O", 0.4243, 0.6759, 0.1538], ["In", 0.0581, 0.4139, 0.6819], ["O", 0.6861, 0.4091, 0.4743], ["P", 0.7387, 0.4882, 0.3925], ["P", 0.2975, 0.9964, 0.2057], ["O", 0.3559, 0.5375, 0.0238], ["O", 0.3932, 0.7858, 0.5048], ["O", 0.2468, 0.9068, 0.6094], ["O", 0.0092, 0.8899, 0.5988]]}, "run_times": ["r²SCAN and HSE06 on the channel's crystal in our DFT code (4 atoms): 11 s on 16 vCPUs (Intel Xeon).", "melt, quench and vibrations of the glass with PET-MAD, 6 runs (114 atoms): 2,423 to 3,246 s each on 4 vCPUs (AMD EPYC).", "r²SCAN relaxation of the glass in our DFT code, 6 runs (114 atoms): 296 to 1,104 s each on 16 vCPUs (AMD EPYC, Intel Xeon).", "levels of the glass in our DFT code, once with HSE06 and twice with dielectric-dependent PBE0, 6 runs (114 atoms): 406 to 726 s each on 16 vCPUs (AMD EPYC, Intel Xeon).", "melt and quench of the insulator on the channel with PET-MAD, 10 runs (297 atoms): 1,198 to 2,196 s each on 16 vCPUs (AMD EPYC).", "r²SCAN relaxation of the stack in our DFT code, 10 runs (387 atoms): 437 to 771 s each on 16 vCPUs (AMD EPYC)."]}